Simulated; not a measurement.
{"series": "Wet etching by H₂O₂, keeping its O–O bond, with 3 further water molecules: MF₃–NH₂", "what_changes": "the element M", "about": "These values are gathered from the members' own records, and the series may have further members that aren't given here. A pair of members is compared in the methods that have both. The methods disagree on it if two put it in opposite orders, each by more than any stated margin, and it's otherwise too close to tell if one is within that margin. Signs are counted likewise. A percentage is null where the mean size is within the margin. Agreement between methods doesn't show that they're right.", "quantities": [{"quantity": "the free-energy barrier at 25 °C, in kJ/mol, as the largest rise from the separate reactants, their complex or an intermediate", "methods_and_checks": ["Each cluster is a free molecule, whose name gives the bond that breaks after a dash, or as atoms 1 and 2 of its SMILES, and one step's rate isn't a film's etch rate. The functionals' values are def2-TZVPD single points by PySCF 2.15.1, in SMD water unless another continuum is named, on B3LYP-D4's structures, which a learned potential proposed, and with B3LYP-D4's vibrations. Any CCSD(T) is Psi4 1.11's DLPNO, with MP2's correction to the basis limit and ωB97M-V's solvation. The separate reactants are the cluster alone, and the etchant with its waters, each at 1 mol/L but for water, which is pure. Every method's barrier is along the path whose top is the lowest found by ωB97M-V, though it may start from a minimum beside that path, and every method's highest free energy is on that same path, which needn't be the lowest by the other methods. These calculations missed their check against measurements. ωB97M-V's barriers are 13 kJ/mol (17%) off on average for molecules in water, and order 49 of 53 clearly different pairs rightly, but its differences are about as far off as the measured ones are large. Against films' etch rates it's 27 kJ/mol (30%) off for Si, Ge and their compounds, and 44 (54%) too low for metals' oxides. It orders only 24 of 35 clear pairs of films rightly, and wrongly makes nitride faster than silica in dilute HF, and Ge slower than Si in H₂O₂.", {"for": ["TiF₃–NH₂", "ZrF₃–NH₂", "HfF₃–NH₂"], "about": "A metal starts with at most four neighbours here, fewer than it has in many solids, and so may react far more easily than its film. Its levels include its uptake of water, which is taken to be fast, so they aren't like for like with a nonmetal's. It can take up only the case's own few waters, which it shares with any second metal, so it may still have too few."}], "members": [{"member": "GeF₃–NH₂", "note": "Associative. Its record lists a doubt.", "ωB97M-V": 85.3, "PBE0-D3(BJ)": 80.6, "r²SCAN-D4": 77.5, "LC-ωPBE-D3(BJ)": 86.8, "ωB97M-V in C-PCM": 87.1}, {"member": "TiF₃–NH₂", "note": "Binding first.", "ωB97M-V": 44.3, "PBE0-D3(BJ)": 40.3, "r²SCAN-D4": 41.2, "LC-ωPBE-D3(BJ)": 44.1, "ωB97M-V in C-PCM": 39.7}, {"member": "ZrF₃–NH₂", "note": "Binding first.", "ωB97M-V": 47.4, "PBE0-D3(BJ)": 57.1, "r²SCAN-D4": 51.6, "LC-ωPBE-D3(BJ)": 55.5, "ωB97M-V in C-PCM": 46.4}, {"member": "HfF₃–NH₂", "note": "Binding first.", "ωB97M-V": 42.3, "PBE0-D3(BJ)": 51.6, "r²SCAN-D4": 44.9, "LC-ωPBE-D3(BJ)": 49.9, "ωB97M-V in C-PCM": 43.2}], "agreement": {"margin": 4.0, "all methods": {"on_each_member's_sign": {"agree": 4, "disagree": 0}, "on_each_pair's_order": {"agree": 3, "disagree": 0, "too_close_to_tell": 3}}, "PBE0-D3(BJ) against ωB97M-V": {"on_each_member's_sign": {"agree": 4, "disagree": 0}, "on_each_pair's_order": {"agree": 4, "disagree": 0, "too_close_to_tell": 2}, "mean_difference": 2.58, "mean_absolute_difference_as_percent_of_the_mean_size": 12.6, "mean_absolute_difference_in_changes_between_members_as_percent_of_their_mean_size": 42.8}, "r²SCAN-D4 against ωB97M-V": {"on_each_member's_sign": {"agree": 4, "disagree": 0}, "on_each_pair's_order": {"agree": 4, "disagree": 0, "too_close_to_tell": 2}, "mean_difference": -1.02, "mean_absolute_difference_as_percent_of_the_mean_size": 8.1, "mean_absolute_difference_in_changes_between_members_as_percent_of_their_mean_size": 31.6}, "LC-ωPBE-D3(BJ) against ωB97M-V": {"on_each_member's_sign": {"agree": 4, "disagree": 0}, "on_each_pair's_order": {"agree": 4, "disagree": 0, "too_close_to_tell": 2}, "mean_difference": 4.25, "mean_absolute_difference_as_percent_of_the_mean_size": 7.9, "mean_absolute_difference_in_changes_between_members_as_percent_of_their_mean_size": 23.5}, "ωB97M-V in C-PCM against ωB97M-V": {"on_each_member's_sign": {"agree": 4, "disagree": 0}, "on_each_pair's_order": {"agree": 3, "disagree": 0, "too_close_to_tell": 3}, "mean_difference": -0.725, "mean_absolute_difference_as_percent_of_the_mean_size": 3.8, "mean_absolute_difference_in_changes_between_members_as_percent_of_their_mean_size": 16.0}}}, {"quantity": "the path's highest free energy above the separate reactants at 25 °C, in kJ/mol", "methods_and_checks": ["Each cluster is a free molecule, whose name gives the bond that breaks after a dash, or as atoms 1 and 2 of its SMILES, and one step's rate isn't a film's etch rate. The functionals' values are def2-TZVPD single points by PySCF 2.15.1, in SMD water unless another continuum is named, on B3LYP-D4's structures, which a learned potential proposed, and with B3LYP-D4's vibrations. Any CCSD(T) is Psi4 1.11's DLPNO, with MP2's correction to the basis limit and ωB97M-V's solvation. The separate reactants are the cluster alone, and the etchant with its waters, each at 1 mol/L but for water, which is pure. Every method's barrier is along the path whose top is the lowest found by ωB97M-V, though it may start from a minimum beside that path, and every method's highest free energy is on that same path, which needn't be the lowest by the other methods. These calculations missed their check against measurements. ωB97M-V's barriers are 13 kJ/mol (17%) off on average for molecules in water, and order 49 of 53 clearly different pairs rightly, but its differences are about as far off as the measured ones are large. Against films' etch rates it's 27 kJ/mol (30%) off for Si, Ge and their compounds, and 44 (54%) too low for metals' oxides. It orders only 24 of 35 clear pairs of films rightly, and wrongly makes nitride faster than silica in dilute HF, and Ge slower than Si in H₂O₂.", {"for": ["TiF₃–NH₂", "ZrF₃–NH₂", "HfF₃–NH₂"], "about": "A metal starts with at most four neighbours here, fewer than it has in many solids, and so may react far more easily than its film. Its levels include its uptake of water, which is taken to be fast, so they aren't like for like with a nonmetal's. It can take up only the case's own few waters, which it shares with any second metal, so it may still have too few."}], "members": [{"member": "GeF₃–NH₂", "ωB97M-V": 32.4, "PBE0-D3(BJ)": 30.3, "r²SCAN-D4": 27.5, "LC-ωPBE-D3(BJ)": 34.1, "ωB97M-V in C-PCM": 38.3}, {"member": "TiF₃–NH₂", "ωB97M-V": -67.6, "PBE0-D3(BJ)": -65.8, "r²SCAN-D4": -79.3, "LC-ωPBE-D3(BJ)": -65.0, "ωB97M-V in C-PCM": -71.9}, {"member": "ZrF₃–NH₂", "PBE0-D3(BJ)": -87.2, "r²SCAN-D4": -115.2, "LC-ωPBE-D3(BJ)": -98.6, "ωB97M-V in C-PCM": -133.0}, {"member": "HfF₃–NH₂", "ωB97M-V": -121.4, "PBE0-D3(BJ)": -96.9, "r²SCAN-D4": -125.5, "LC-ωPBE-D3(BJ)": -110.2, "ωB97M-V in C-PCM": -150.4}]}, {"quantity": "the free energy of the whole reaction with the neutral reagent, between separate molecules with no explicit water at 25 °C, in kJ/mol", "methods_and_checks": ["Each cluster is a free molecule, whose name gives the bond that breaks after a dash, or as atoms 1 and 2 of its SMILES, and one step's rate isn't a film's etch rate. The functionals' values are def2-TZVPD single points by PySCF 2.15.1, in SMD water unless another continuum is named, on B3LYP-D4's structures, which a learned potential proposed, and with B3LYP-D4's vibrations. Any CCSD(T) is Psi4 1.11's DLPNO, with MP2's correction to the basis limit and ωB97M-V's solvation. The separate reactants are the cluster alone, and the etchant with its waters, each at 1 mol/L but for water, which is pure.", "Against eight measured equilibria, ωB97M-V's net reactions are 28 kJ/mol (109%) too favourable for the four in which HF replaces a borate's OH, and 6 (47%) off on average for the rest."], "members": [{"member": "GeF₃–NH₂", "ωB97M-V": 33.2, "PBE0-D3(BJ)": 35.5, "r²SCAN-D4": 26.1, "LC-ωPBE-D3(BJ)": 38.2, "CCSD(T)": 32.7, "ωB97M-V in C-PCM": 27.9}, {"member": "TiF₃–NH₂", "ωB97M-V": -51.8, "PBE0-D3(BJ)": -50.0, "r²SCAN-D4": -66.4, "LC-ωPBE-D3(BJ)": -50.0, "CCSD(T)": -53.4, "ωB97M-V in C-PCM": -53.6}, {"member": "ZrF₃–NH₂", "ωB97M-V": -74.3, "PBE0-D3(BJ)": -69.2, "r²SCAN-D4": -82.0, "LC-ωPBE-D3(BJ)": -71.6, "CCSD(T)": -80.5, "ωB97M-V in C-PCM": -73.3}, {"member": "HfF₃–NH₂", "ωB97M-V": -71.0, "PBE0-D3(BJ)": -65.5, "r²SCAN-D4": -78.3, "LC-ωPBE-D3(BJ)": -67.2, "CCSD(T)": -78.4, "ωB97M-V in C-PCM": -70.3}], "agreement": {"margin": 4.0, "all methods": {"on_each_member's_sign": {"agree": 4, "disagree": 0}, "on_each_pair's_order": {"agree": 5, "disagree": 0, "too_close_to_tell": 1}}, "PBE0-D3(BJ) against ωB97M-V": {"on_each_member's_sign": {"agree": 4, "disagree": 0}, "on_each_pair's_order": {"agree": 5, "disagree": 0, "too_close_to_tell": 1}, "mean_difference": 3.67, "mean_absolute_difference_as_percent_of_the_mean_size": 6.4, "mean_absolute_difference_in_changes_between_members_as_percent_of_their_mean_size": 4.1}, "r²SCAN-D4 against ωB97M-V": {"on_each_member's_sign": {"agree": 4, "disagree": 0}, "on_each_pair's_order": {"agree": 5, "disagree": 0, "too_close_to_tell": 1}, "mean_difference": -9.18, "mean_absolute_difference_as_percent_of_the_mean_size": 15.9, "mean_absolute_difference_in_changes_between_members_as_percent_of_their_mean_size": 6.7}, "LC-ωPBE-D3(BJ) against ωB97M-V": {"on_each_member's_sign": {"agree": 4, "disagree": 0}, "on_each_pair's_order": {"agree": 5, "disagree": 0, "too_close_to_tell": 1}, "mean_difference": 3.32, "mean_absolute_difference_as_percent_of_the_mean_size": 5.8, "mean_absolute_difference_in_changes_between_members_as_percent_of_their_mean_size": 3.1}, "CCSD(T) against ωB97M-V": {"on_each_member's_sign": {"agree": 4, "disagree": 0}, "on_each_pair's_order": {"agree": 5, "disagree": 0, "too_close_to_tell": 1}, "mean_difference": -3.93, "mean_absolute_difference_as_percent_of_the_mean_size": 6.8, "mean_absolute_difference_in_changes_between_members_as_percent_of_their_mean_size": 7.4}, "ωB97M-V in C-PCM against ωB97M-V": {"on_each_member's_sign": {"agree": 4, "disagree": 0}, "on_each_pair's_order": {"agree": 5, "disagree": 0, "too_close_to_tell": 1}, "mean_difference": -1.35, "mean_absolute_difference_as_percent_of_the_mean_size": 3.8, "mean_absolute_difference_in_changes_between_members_as_percent_of_their_mean_size": 6.3}}}]}